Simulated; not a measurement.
{"series": "Exchange of NMe2 in M(NMe2)3 with H2S, in the gas", "what_changes": "the central atom, M", "about": "These values are gathered from the members' own records, and the series may have further members that aren't given here. A pair of members is compared in the methods that have both. The methods disagree on it if two put it in opposite orders, each by more than any stated margin, and it's otherwise too close to tell if one is within that margin. Signs are counted likewise. A percentage is null where the mean size is within the margin. Agreement between methods doesn't show that they're right.", "quantities": [{"quantity": "the reaction's enthalpy at 298 K, in kJ/mol", "methods_and_checks": ["Single points, in Gaussian bases, on PBE0-D3(BJ) structures, with shared vibrational and spin–orbit terms. CCSD(T) is in a triple-zeta basis, with MP2's correction to quadruple zeta. A member may never have been made. The check that follows covers only the members that are marked as within it. On 30 measured exchange enthalpies (nearly all the mean, per ligand, of replacing all of a centre's halides, methyls or hydrides with HF or water), ωB97M-V is off by a mean of 5 kJ/mol (11%), and passes the marks that were set beforehand."], "members": [{"member": "Al(NMe2)3", "ωB97M-V": -25.7, "PBE0-D3(BJ)": -32.8, "r²SCAN-D4": -28.5, "ωB97M(2)": -27.5, "CCSD(T)": -25.8}, {"member": "Ga(NMe2)3", "ωB97M-V": -55.5, "PBE0-D3(BJ)": -62.0, "r²SCAN-D4": -58.8, "ωB97M(2)": -56.0, "CCSD(T)": -53.3}, {"member": "In(NMe2)3", "ωB97M-V": -88.8, "PBE0-D3(BJ)": -94.1, "r²SCAN-D4": -90.2, "ωB97M(2)": -88.0, "CCSD(T)": -85.0}], "agreement": {"margin": 4.0, "all methods": {"on_each_member's_sign": {"agree": 3, "disagree": 0}, "on_each_pair's_order": {"agree": 3, "disagree": 0}}, "PBE0-D3(BJ) against ωB97M-V": {"on_each_member's_sign": {"agree": 3, "disagree": 0}, "on_each_pair's_order": {"agree": 3, "disagree": 0}, "mean_difference": -6.3, "mean_absolute_difference_as_percent_of_the_mean_size": 11.1, "mean_absolute_difference_in_changes_between_members_as_percent_of_their_mean_size": 2.9}, "r²SCAN-D4 against ωB97M-V": {"on_each_member's_sign": {"agree": 3, "disagree": 0}, "on_each_pair's_order": {"agree": 3, "disagree": 0}, "mean_difference": -2.5, "mean_absolute_difference_as_percent_of_the_mean_size": 4.4, "mean_absolute_difference_in_changes_between_members_as_percent_of_their_mean_size": 3.0}, "ωB97M(2) against ωB97M-V": {"on_each_member's_sign": {"agree": 3, "disagree": 0}, "on_each_pair's_order": {"agree": 3, "disagree": 0}, "mean_difference": -0.5, "mean_absolute_difference_as_percent_of_the_mean_size": 1.8, "mean_absolute_difference_in_changes_between_members_as_percent_of_their_mean_size": 4.1}, "CCSD(T) against ωB97M-V": {"on_each_member's_sign": {"agree": 3, "disagree": 0}, "on_each_pair's_order": {"agree": 3, "disagree": 0}, "mean_difference": 1.97, "mean_absolute_difference_as_percent_of_the_mean_size": 3.6, "mean_absolute_difference_in_changes_between_members_as_percent_of_their_mean_size": 6.2}}}, {"quantity": "the saddle point's enthalpy over the separate reactants at 298 K, in kJ/mol", "methods_and_checks": ["Single points, in Gaussian bases, on PBE0-D3(BJ) structures, with shared vibrational and spin–orbit terms. CCSD(T) is in a triple-zeta basis, with MP2's correction to quadruple zeta. A member may never have been made. The check that follows covers only the members that are marked as within it. A check on 9 measured activation energies (of β-hydride elimination from alkyls of B, Al and Ga, and of the decay of SiH4, Si2H6 and GeH4) missed its marks, as only 5 gave a saddle in PBE0. With ωB97M-V added for such saddles, 9 of the same cases give one, and ωB97M-V is off by a mean of 10 kJ/mol (6.3%), and most on Si2H6, whose saddle lies under its products. Its changes between like molecules are 83% off, and too few are clear for a verdict. Any complex of the two reactants isn't calculated here. Where a Lewis acid meets a base such as NH3 or H2O, the barrier from their complex can be higher by 100 kJ/mol or more."], "members": [{"member": "Al(NMe2)3", "note": "The saddle lies below the separate reactants, which first bind to each other.", "ωB97M-V": -8.1, "PBE0-D3(BJ)": -24.2, "r²SCAN-D4": -25.0, "ωB97M(2)": -6.0, "CCSD(T)": -6.1}, {"member": "Ga(NMe2)3", "note": "The saddle lies below the separate reactants, which first bind to each other.", "ωB97M-V": -1.1, "PBE0-D3(BJ)": -16.1, "r²SCAN-D4": -19.2, "ωB97M(2)": -1.2, "CCSD(T)": -1.9}, {"member": "In(NMe2)3", "note": "PBE0-D3(BJ) gave no saddle here that could be followed down to both sides, so for this barrier the structures and vibrations of the saddle and the reactants are ωB97M-V's. The saddle lies below the separate reactants, which first bind to each other.", "ωB97M-V": -28.0, "PBE0-D3(BJ)": -42.4, "r²SCAN-D4": -47.5, "ωB97M(2)": -29.0, "CCSD(T)": -30.9}], "agreement": {"margin": 4.0, "all methods": {"on_each_member's_sign": {"agree": 2, "disagree": 0, "too_close_to_tell": 1}, "on_each_pair's_order": {"agree": 3, "disagree": 0}}, "PBE0-D3(BJ) against ωB97M-V": {"on_each_member's_sign": {"agree": 2, "disagree": 0, "too_close_to_tell": 1}, "on_each_pair's_order": {"agree": 3, "disagree": 0}, "mean_difference": -15.2, "mean_absolute_difference_as_percent_of_the_mean_size": 122.3, "mean_absolute_difference_in_changes_between_members_as_percent_of_their_mean_size": 6.3}, "r²SCAN-D4 against ωB97M-V": {"on_each_member's_sign": {"agree": 2, "disagree": 0, "too_close_to_tell": 1}, "on_each_pair's_order": {"agree": 3, "disagree": 0}, "mean_difference": -18.2, "mean_absolute_difference_as_percent_of_the_mean_size": 146.5, "mean_absolute_difference_in_changes_between_members_as_percent_of_their_mean_size": 9.7}, "ωB97M(2) against ωB97M-V": {"on_each_member's_sign": {"agree": 2, "disagree": 0, "too_close_to_tell": 1}, "on_each_pair's_order": {"agree": 3, "disagree": 0}, "mean_difference": 0.333, "mean_absolute_difference_as_percent_of_the_mean_size": 8.6, "mean_absolute_difference_in_changes_between_members_as_percent_of_their_mean_size": 11.5}, "CCSD(T) against ωB97M-V": {"on_each_member's_sign": {"agree": 2, "disagree": 0, "too_close_to_tell": 1}, "on_each_pair's_order": {"agree": 3, "disagree": 0}, "mean_difference": -0.567, "mean_absolute_difference_as_percent_of_the_mean_size": 15.3, "mean_absolute_difference_in_changes_between_members_as_percent_of_their_mean_size": 18.2}}}]}